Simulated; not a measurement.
{"material": "amorphous SiO₂/largely crystalline HfO₂ with an oxide layer of 75% Pm and 25% Lu", "family": "dipole layers between amorphous silica and largely crystalline hafnia", "design": {"dopant": "Pm", "codopant": "Lu", "share": 25}, "added_cations_1e14_per_cm2": {"Lu": 1.81, "Pm": 5.44}, "method": "Learned potentials made this structure. NEP89 quenched the two films, and PET-MAD relaxed them, and then, with every mass set to 25 u, melted the middle of the stack at 5000 K, held it at 3200 K for 4.5 ps, cooled it to 1400 K in 9 ps and then to 100 K, and relaxed it. r²SCAN in our DFT code at 500 eV (PAW, Γ point, dipole correction) then relaxed it for up to 12 steps, towards 0.12 eV/Å. Atoms tagged 0 stayed where the potentials put them, and those tagged 2 moved as one body. The undoped stacks' and crystalline oxides' values were calculated beforehand in our DFT code, with the same PAW files. A threshold shift is the vacuum step of a blank, which is the same stack with a layer of HfO₂, less this stack's. The learned potential is poor for open 4f shells, so it melted La in place of Pm, and only the DFT relaxation tells the two apart. There Pm is trivalent, with its 4f electrons held in the core, so their levels are left out of the gap.", "check_against_measurements": "This method missed its check: for six elements, differences between mean shifts were 0.32 V off, where 0.25 was allowed and predicting no change gives 0.44. That supports a large change's direction, and not its size. The other quantities are unchecked. No measured shift was compared for Lu. No measured shift was compared for Pm.", "limits": "There is no silicon channel, gate metal or fixed charge, and the layer was put at the interface by hand. The potentials have no explicit long-range electrostatics. PET-MAD's energies favour large dipoles more than r²SCAN's do, so it probably exaggerates differences between layers. The slab's free faces can set its gap. The melt's height is fixed by an assumed volume for each oxide, which the added thickness mostly repeats.", "note": "This is one small glass. Its step scatters from glass to glass by 0.6 to 1.2 V, depending on the layer, so only the mean of many is a prediction. A state's shares are as our DFT code divides it among the atoms, and another division would give other shares.", "caution": "Some of these results are doubtful; see the notes after them.", "zero_of_the_shifts": "The blank only adds HfO₂ to HfO₂, which should shift nothing, yet its vacuum step lies 0.26 ± 0.05 V from that of the stack with no layer, for an unknown cause. So the zero of these shifts is unsure by about that much, and those from the blank were mostly more negative than the measured ones.", "threshold_shift_of_all_cells_V": {"mean": -0.465, "standard_error": 0.071, "cells": 128, "mean_from_the_stack_with_no_layer": -0.201}, "r2SCAN": {"vacuum_step_hafnia_less_silica_eV": -0.252, "slab_gap_eV": 4.381, "highest_filled_state_shares": {"Si": 0.0, "O": 0.95, "Hf": 0.05, "Pm": 0.0, "Lu": 0.0}, "lowest_empty_state_shares": {"Si": 0.29, "O": 0.66, "Hf": 0.02, "Pm": 0.02, "Lu": 0.01}, "threshold_shift_V": -1.526, "largest_force_left_eV_per_angstrom": 0.083, "dopants": {"Lu": {"effective_coordination_number": 5.14, "oxygen_bond_angstrom": 2.187, "share_of_its_oxygens_on_Si": 0.64, "share_of_its_oxygens_on_Hf": 0.45}, "Pm": {"effective_coordination_number": 5.47, "oxygen_bond_angstrom": 2.359, "share_of_its_oxygens_on_Si": 0.52, "share_of_its_oxygens_on_Hf": 0.55}}, "Si_O_Si_bridges": 39, "oxygens_on_one_Si": 17, "O_O_bonds": 0}, "structure_from_the_learned_potentials": {"cell_angstrom": [10.5, 10.5, 29.0], "elements": "Si O O Si O O O O O O O O O O Si O O O O Si O Si O Si O O O Si O O Si O Si Si O O O O O Si O O Si Si Si Si Si O O O O O O Si Si O O O Si Si Si Si O O O O O O Si Si O O O O O Hf O O Hf Hf O O O Hf Hf O Hf O Hf O O Hf O O O O O O O O O O Hf Hf O Hf O Hf Hf Hf O O Hf O O O O O O O O Hf O O O O O O Hf O O Hf O Hf Hf O Hf O Hf Hf Hf O O O Pm O Pm O O Pm Pm O O O Pm O O Pm Lu O O O Lu O", "tags": "01100000110010110111111101010010011001101110101111100110110000110000011012222112121222122211122222122121112111112111221112112121122211112221212211111111111111111111", "positions_angstrom": [[5.218, 5.362, 7.885], [2.112, 4.418, 12.319], [8.148, 3.718, 8.963], [4.324, 3.213, 5.996], [1.137, 1.319, 5.812], [6.629, 0.207, 6.015], [0.399, 10.289, 7.966], [4.559, 6.758, 7.326], [3.52, 3.0, 9.816], [2.951, 0.206, 13.204], [2.836, 3.386, 5.354], [2.194, 7.564, 6.542], [0.819, 8.537, 10.031], [7.838, 1.337, 8.132], [1.975, 3.111, 9.28], [8.435, 6.179, 9.852], [4.456, 1.588, 6.125], [8.861, 9.033, 9.441], [5.519, 8.556, 9.874], [8.185, 3.67, 15.105], [5.407, 4.997, 9.432], [4.516, 9.726, 9.353], [4.078, 0.022, 10.716], [3.309, 3.962, 15.581], [0.028, 6.51, 5.394], [9.444, 8.269, 11.906], [10.154, 7.907, 7.547], [0.509, 7.912, 11.54], [5.563, 3.87, 5.12], [4.366, 4.037, 7.419], [10.186, 2.178, 11.11], [4.326, 9.26, 6.174], [7.028, 4.199, 5.822], [8.559, 5.197, 8.69], [1.48, 8.32, 12.702], [3.38, 8.829, 8.538], [7.637, 2.713, 6.03], [6.975, 7.588, 15.537], [3.947, 5.453, 15.388], [1.472, 2.885, 6.091], [8.846, 5.111, 18.083], [7.544, 9.977, 11.604], [5.441, 7.793, 11.327], [0.607, 7.782, 6.224], [0.974, 4.823, 11.269], [0.201, 0.11, 6.345], [8.212, 8.726, 10.911], [5.317, 3.869, 11.744], [10.153, 3.818, 11.498], [1.713, 3.847, 15.582], [5.492, 0.641, 13.17], [1.792, 2.91, 7.682], [9.182, 0.542, 6.034], [5.014, 3.55, 10.207], [7.653, 2.247, 9.41], [9.522, 5.233, 7.443], [6.103, 2.406, 9.788], [8.702, 1.847, 10.55], [10.381, 8.952, 8.779], [7.81, 1.194, 6.53], [5.103, 0.162, 6.566], [3.623, 8.076, 7.113], [1.456, 4.592, 9.718], [9.164, 2.653, 15.945], [5.194, 0.178, 8.174], [0.514, 9.245, 5.51], [6.644, 5.122, 7.117], [0.252, 3.848, 5.618], [9.777, 5.136, 5.856], [4.317, 10.348, 12.383], [10.478, 1.332, 12.407], [8.309, 4.967, 5.134], [2.301, 4.979, 18.157], [5.515, 8.704, 22.055], [5.517, 5.984, 21.871], [2.019, 7.239, 23.452], [2.018, 5.985, 21.871], [9.23, 2.644, 19.027], [9.044, 6.31, 19.719], [5.513, 1.984, 23.444], [7.317, 10.06, 20.16], [3.764, 0.69, 23.809], [3.754, 9.991, 20.294], [7.264, 9.821, 22.341], [0.266, 4.576, 22.358], [2.013, 3.459, 22.062], [0.344, 8.803, 18.662], [7.262, 3.131, 23.878], [9.012, 1.984, 23.446], [9.015, 3.462, 22.065], [1.718, 7.486, 18.046], [3.625, 3.56, 18.662], [6.879, 1.749, 18.842], [7.264, 8.385, 23.874], [2.009, 0.735, 21.857], [9.019, 5.99, 21.877], [9.012, 0.737, 21.858], [2.017, 8.706, 22.054], [0.264, 4.988, 20.097], [0.263, 3.13, 23.88], [5.514, 0.733, 21.857], [3.714, 4.827, 20.285], [3.765, 4.574, 22.351], [2.232, 0.775, 19.744], [7.375, 4.714, 20.238], [5.416, 6.204, 19.662], [3.767, 8.387, 23.873], [1.979, 6.232, 19.74], [5.919, 5.943, 15.836], [7.442, 3.722, 18.513], [5.136, 9.878, 18.004], [3.768, 7.335, 19.623], [5.516, 7.237, 23.453], [5.23, 7.092, 17.495], [3.057, 8.741, 15.833], [2.066, 9.994, 18.235], [7.262, 0.689, 23.813], [3.769, 5.942, 23.826], [4.053, 3.062, 16.722], [0.914, 0.867, 15.36], [1.804, 2.429, 18.744], [3.766, 9.822, 22.337], [5.514, 4.557, 18.414], [0.298, 7.548, 20.2], [7.266, 5.942, 23.831], [9.401, 10.406, 17.888], [9.016, 8.708, 22.063], [0.229, 10.388, 20.136], [8.859, 0.862, 19.676], [5.516, 3.458, 22.059], [0.273, 5.943, 23.834], [2.012, 1.984, 23.445], [7.053, 4.192, 16.273], [5.485, 0.449, 19.678], [3.539, 8.496, 17.68], [4.082, 1.906, 19.69], [0.267, 9.824, 22.339], [0.261, 0.689, 23.814], [9.018, 7.24, 23.459], [9.512, 0.543, 15.951], [7.265, 4.576, 22.356], [9.769, 9.408, 14.887], [3.763, 3.131, 23.874], [0.27, 8.386, 23.873], [7.22, 8.654, 17.584], [7.274, 2.88, 14.02], [7.577, 9.21, 13.778], [3.844, 3.195, 14.21], [0.435, 6.301, 11.394], [7.641, 5.002, 12.349], [0.321, 3.865, 17.623], [4.521, 6.527, 11.456], [4.933, 8.814, 12.51], [9.26, 7.72, 18.164], [5.641, 1.708, 15.088], [7.127, 7.219, 19.591], [8.874, 4.86, 14.295], [1.614, 2.293, 13.678], [4.115, 5.139, 12.958], [7.081, 7.508, 11.532], [6.055, 5.666, 13.837], [7.478, 0.196, 15.62], [1.617, 9.432, 14.469], [0.95, 2.079, 10.042]]}, "structure_after_r2SCAN": {"cell_angstrom": [10.5, 10.5, 29.0], "elements": "Si O O Si O O O O O O O O O O Si O O O O Si O Si O Si O O O Si O O Si O Si Si O O O O O Si O O Si Si Si Si Si O O O O O O Si Si O O O Si Si Si Si O O O O O O Si Si O O O O O Hf O O Hf Hf O O O Hf Hf O Hf O Hf O O Hf O O O O O O O O O O Hf Hf O Hf O Hf Hf Hf O O Hf O O O O O O O O Hf O O O O O O Hf O O Hf O Hf Hf O Hf O Hf Hf Hf O O O Pm O Pm O O Pm Pm O O O Pm O O Pm Lu O O O Lu O", "tags": "01100000110010110111111101010010011001101110101111100110110000110000011012222112121222122211122222122121112111112111221112112121122211112221212211111111111111111111", "positions_angstrom": [[5.218, 5.362, 7.885], [2.093, 4.599, 12.219], [8.136, 3.705, 8.928], [4.324, 3.213, 5.996], [1.137, 1.319, 5.812], [6.629, 0.207, 6.015], [0.399, 10.289, 7.966], [4.559, 6.758, 7.326], [3.559, 3.076, 9.832], [2.956, 0.461, 12.991], [2.836, 3.386, 5.354], [2.194, 7.564, 6.542], [0.859, 8.655, 10.015], [7.838, 1.337, 8.132], [2.014, 3.194, 9.277], [8.325, 6.183, 9.804], [4.456, 1.588, 6.125], [8.857, 9.048, 9.386], [5.612, 8.715, 9.835], [8.462, 4.226, 14.737], [5.439, 5.019, 9.415], [4.499, 9.767, 9.323], [4.048, 0.131, 10.618], [3.53, 4.255, 15.346], [0.028, 6.51, 5.394], [9.502, 8.503, 11.885], [10.154, 7.907, 7.547], [0.546, 8.048, 11.52], [5.563, 3.87, 5.12], [4.366, 4.037, 7.419], [10.203, 2.387, 11.145], [4.326, 9.26, 6.174], [7.028, 4.199, 5.822], [8.519, 5.187, 8.663], [1.563, 8.409, 12.657], [3.38, 8.829, 8.538], [7.637, 2.713, 6.03], [7.206, 8.009, 15.274], [4.062, 5.787, 15.159], [1.472, 2.885, 6.091], [9.123, 5.83, 17.628], [7.591, 10.191, 11.5], [5.516, 8.023, 11.308], [0.607, 7.782, 6.224], [0.956, 4.988, 11.153], [0.201, 0.11, 6.345], [8.242, 8.906, 10.878], [5.389, 4.07, 11.712], [10.086, 4.046, 11.292], [1.941, 4.068, 15.381], [5.487, 1.008, 12.951], [1.792, 2.91, 7.682], [9.182, 0.542, 6.034], [5.067, 3.599, 10.223], [7.682, 2.234, 9.43], [9.522, 5.233, 7.443], [6.139, 2.421, 9.848], [8.809, 1.879, 10.508], [10.381, 8.952, 8.779], [7.81, 1.194, 6.53], [5.103, 0.162, 6.566], [3.623, 8.076, 7.113], [1.506, 4.707, 9.624], [9.502, 3.262, 15.561], [5.194, 0.178, 8.174], [0.514, 9.245, 5.51], [6.644, 5.122, 7.117], [0.252, 3.848, 5.618], [9.777, 5.136, 5.856], [4.367, 10.581, 12.264], [10.47, 1.753, 12.57], [8.309, 4.967, 5.134], [2.518, 5.677, 17.72], [5.764, 9.491, 21.591], [5.765, 6.772, 21.406], [2.267, 8.027, 22.988], [2.266, 6.773, 21.406], [9.488, 3.382, 18.588], [9.284, 7.063, 19.245], [5.762, 2.771, 22.98], [7.55, 10.806, 19.708], [4.012, 1.478, 23.344], [4.011, 10.729, 19.812], [7.513, 10.609, 21.877], [0.514, 5.364, 21.894], [2.261, 4.246, 21.598], [0.564, 9.549, 18.217], [7.51, 3.919, 23.414], [9.261, 2.771, 22.982], [9.264, 4.25, 21.601], [1.94, 8.229, 17.611], [3.863, 4.281, 18.268], [7.136, 2.515, 18.442], [7.513, 9.173, 23.41], [2.257, 1.523, 21.393], [9.268, 6.778, 21.412], [9.26, 1.524, 21.393], [2.266, 9.493, 21.59], [0.502, 5.725, 19.63], [0.511, 3.918, 23.415], [5.762, 1.52, 21.392], [4.018, 5.578, 19.819], [4.014, 5.361, 21.886], [2.473, 1.513, 19.299], [7.553, 5.483, 19.757], [5.656, 6.953, 19.189], [4.015, 9.175, 23.409], [2.199, 6.979, 19.27], [6.048, 6.418, 15.622], [7.714, 4.447, 18.066], [5.447, 10.625, 17.549], [3.978, 8.078, 19.227], [5.765, 8.025, 22.989], [5.452, 7.833, 17.165], [3.409, 9.264, 15.493], [2.308, 10.735, 17.794], [7.51, 1.477, 23.349], [4.017, 6.73, 23.361], [4.408, 3.454, 16.458], [1.16, 1.197, 15.162], [2.049, 3.186, 18.362], [4.015, 10.61, 21.873], [5.76, 5.368, 17.808], [0.528, 8.295, 19.75], [7.515, 6.73, 23.367], [9.59, 11.126, 17.461], [9.265, 9.496, 21.599], [0.471, 11.135, 19.683], [9.088, 1.598, 19.224], [5.764, 4.246, 21.595], [0.522, 6.731, 23.37], [2.26, 2.771, 22.981], [7.33, 4.715, 15.901], [5.738, 1.212, 19.222], [3.807, 9.253, 17.362], [4.316, 2.658, 19.313], [0.516, 10.612, 21.875], [0.509, 1.477, 23.35], [9.267, 8.028, 22.995], [9.712, 1.122, 15.509], [7.514, 5.364, 21.892], [9.925, 9.827, 14.661], [4.012, 3.919, 23.41], [0.519, 9.174, 23.408], [7.4, 9.291, 17.185], [7.561, 3.358, 13.686], [7.872, 9.511, 13.677], [4.025, 3.478, 13.98], [0.398, 6.461, 11.27], [7.653, 5.326, 12.108], [0.563, 4.537, 17.292], [4.563, 6.777, 11.295], [5.002, 9.062, 12.463], [9.482, 8.467, 17.721], [5.936, 2.191, 14.703], [7.369, 7.979, 19.148], [9.042, 5.435, 13.879], [1.9, 2.523, 13.52], [4.164, 5.453, 12.823], [7.152, 7.71, 11.511], [6.118, 6.05, 13.64], [7.656, 0.679, 15.257], [1.739, 9.713, 14.312], [1.023, 2.209, 10.144]]}, "notes_on_the_results": {"known_limit": "Where our DFT code holds a lanthanide's 4f shell in the core, it uses pslibrary's PAW files with an added f projector. That projector was set by agreement with VASP, so a repeat in VASP isn't wholly independent. "}, "run_times": ["melt and quench of 2 cells with the learned potential PET-MAD, 64 runs (164 atoms): 3,929 to 6,379 s each on 4 vCPUs (AMD EPYC).", "r²SCAN relaxation in our DFT code, 128 runs (164 atoms): 197 to 1,053 s each on 16 vCPUs (AMD EPYC, Intel Xeon).", "HSE06 single point in our DFT code, 4 runs (164 atoms): 778 to 956 s each on 16 vCPUs (AMD EPYC, Intel Xeon)."]}